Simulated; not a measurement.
{"formula": "ZnSe", "space_group": "F-43m", "property": "relaxed structure and ground state", "method": {"name": "vdW-DF-cx", "program": "VASP 6.6.1", "in_general": "The crystal is relaxed with density functional theory in VASP, a plane-wave PAW code, using vdW-DF-cx, a nonlocal van der Waals functional, with spin. DFT starts from a learned potential's guess (PET-MAD or PET-OMat) where that lies near the starting structure, and from the starting structure too where the guess goes far. A few collinear magnetic orders are tried wherever a moment survives, and the relaxation keeps the starting symmetry unless such an order lowers it. All this is at 0 K, for perfectly ordered crystals, without zero-point energy, spin–orbit coupling or a Hubbard U. VASP gives the energies, forces and stresses, and our own optimiser moves the atoms and the cell, with the stress corrected for the finite cutoff."}, "structure": {"cell": {"a": 5.662}, "sites": [["Zn", "4a", 0, 0, 0], ["Se", "4c", 0.25, 0.25, 0.25]], "relaxed_in": "vdW-DF-cx", "starting_structure": "a measured one from the Crystallography Open Database", "before_relaxation": {"space_group": "F-43m", "cell": {"a": 5.668}, "sites": [["Zn", "4a", 0, 0, 0], ["Se", "4c", 0.25, 0.25, 0.25]]}}, "values": {"volume_Å3_per_atom": 22.69, "density_g_per_cm3": 5.28, "formation_energy_eV_per_atom": -0.658, "band_gap_eV": 1.2, "least_direct_gap_eV": 1.2, "magnetic_order": "none"}, "measured": ["Measured at an unlisted temperature: a = 5.668 Å (Wyckoff, Crystal Structures, volume 1, 1963; COD 9008857). The relaxed volume is 0.3% smaller."], "notes_on_the_results": {"notes": ["Relaxed ZnSe: space group F-43m, 2 atoms in the primitive cell, 22.69 Å³ per atom, 5.28 g/cm³", "Neighbours: Zn has 4 Se at 2.45 Å [ZnSe₄ tetrahedron]. Se has 4 Zn at 2.45 Å.", "Formation energy: −0.658 eV per atom, from hcp Zn (space group P6_3/mmc) and trigonal Se (space group P3_121).", "Magnetism: no moments survive from a start with parallel spins.", "Band gap (vdW-DF-cx): 1.20 eV, direct, at Γ."]}, "run_times": {"this_calculation": ["VASP, vdW-DF-cx single point, 2 runs (2 atoms): 9 s (5×5×5 k-mesh, spin-polarised, light settings) and 9 s (432 k-points) on 16 vCPUs (AMD EPYC).", "The learned potential PET-OMat, finite-difference Hessian to precondition DFT's relaxation (2 atoms): 11 s on 4 vCPUs (AMD EPYC).", "VASP, vdW-DF-cx relaxation (2 atoms, 5×5×5 k-mesh, 3 steps): 14 s on 16 vCPUs (AMD EPYC).", "VASP, vdW-DF-cx single point with band energies (2 atoms, 6×6×6 k-mesh, bands at 53 k-points): 20 s on 16 vCPUs (Intel Xeon).", "Together these used 15 vCPU-minutes."]}}